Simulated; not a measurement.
{"formula": "InNbF6", "space_group": "R-3", "property": "Bader charges", "method": {"name": "r²SCAN, with Bader's analysis of the density", "program": "our DFT code", "known_error": "In our tests on over 100 crystals, our DFT code's and VASP's mean charges of an element differed by 0.01 e in the median, and by about 0.3 e at most, in perchlorates, where our DFT code's match a calculation with all the electrons."}, "notes": ["A Bader charge is not an oxidation state: in a salt it's usually smaller, and in an alloy it also counts how the atoms share the space.", "Our own script averages the atoms' charges, and gives any maximum of the density on a bond between two like atoms of a non-metal or metalloid to those atoms.", "The remaining notes are on the crystal's structure and ground state.", "The gap of a halide in r²SCAN is typically 25 to 35% too narrow, by our tests."], "caution": "The crystal's structure or ground state is in some doubt; see the notes after the results.", "values": {"mean_charges_e": {"In": 1.01, "Nb": 3.16, "F": -0.69}, "mean_basin_volumes_Å3": {"In": 31.2, "Nb": 8.5, "F": 17.2}}, "structure": {"cell": {"a": 5.365, "c": 18.197}, "sites": [["In", "3a", 0, 0, 0], ["Nb", "3b", 0, 0, 0.5], ["F", "18f", -0.0133, 0.2814, 0.5614]], "relaxed_in": "r²SCAN", "starting_structure": "a calculated one, made by putting other elements into a structure from the Materials Project or the Crystallography Open Database and relaxing it with the learned potential PET-OMat"}, "ground_state": {"method": "r²SCAN", "program": "our DFT code", "energy_above_hull_meV_per_atom": 24, "magnetic_order": "none"}, "notes_on_the_results": {"notes": ["The basins leave out 5% of the cell, where the density is under 0.001 electrons per bohr³.", "The remaining notes are on the crystal's structure and ground state.", "The crystal's relaxation moved far from the starting structure.", "The crystal lies 24 meV per atom above another structure of this formula, one from our own calculations in space group P2/c."]}, "run_times": {"this_property": ["Our DFT code, r²SCAN single point with Bader charges (8 atoms, 245 k-points): 8 s on 4 vCPUs (AMD EPYC)."]}}